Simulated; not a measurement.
{"material": "KNb₀.₂₅Sb₀.₇₅O₃/NaTaO₃ on NaTaO₃(001)", "family": "junctions of perovskite oxides", "design": {"substrate": "NaTaO3", "face": "001", "first": "KNb0.25Sb0.75O3", "second": "NaTaO3"}, "junction": "KNb₀.₂₅Sb₀.₇₅O₃/NaTaO₃ on NaTaO₃(001)", "structure": "perovskite", "substrate": "NaTaO₃", "face": "(001)", "method": {"program": "dft", "version": "0.2.0 for most permittivities and relaxations of superlattices", "settings": "PAW at 520 eV. Each layer is relaxed in r²SCAN as a strained bulk crystal. Its band edges are those of a dielectric-dependent hybrid, which is PBE0 with its share of exact exchange set once to the inverse of the layer's electronic permittivity in r²SCAN. r²SCAN adds the shifts from a finer k-mesh and from spin–orbit coupling. The potentials at the atoms of an r²SCAN superlattice line up the two layers, whose middles are held while the interfaces relax, and the barriers are the mean of its two interfaces'."}, "check_against_measurements": {"summary": "The barrier for holes was compared with five measured junctions (Schafranek et al., 2011; Treske et al., 2015; Baniecki et al., 2017; Kim et al., 2019; Hoffmann et al., 2026), which are too few for a verdict. Two of the five are photoemission values that their authors think 0.3 and 0.4 eV too small, and two more junctions were left out since laboratories disagree. Its mean error was 0.58 eV in a value, more than the measured values' mean size of 0.34 eV, and 0.43 eV in a change between two junctions, which beats predicting no change (0.73 eV) only through one of the five. Two barriers calculated as 1.1 eV were measured as 0.16 and 0.30 eV, and one calculated as −0.54 eV as 0.15 eV. HSE06, which hadn't been chosen beforehand, did better on the same five, with 0.37 eV in a value and 0.16 eV in a change. The barrier for electrons did worse than predicting no change, with a mean error of 1.2 eV on six junctions, whose values were derived from valence offsets and gaps, or from tunnelling fits that their authors call underestimates (Kim et al., 2017 and 2019; Cho et al., 2021). Alloys and the gaps are unchecked.", "properties": {"barrier for holes": {"bar": "missed, with too few cases, an error in a change of 0.43 eV, against a bar of 0.35 and 0.73 for predicting no change, and an error in a value of 0.58 eV, against a bar of 0.17", "least_change_taken_as_resolved": "0.75 eV"}}, "failed": {"barrier for electrons": "an error in a change of 0.83 eV, against a bar of 0.13 and 0.27 for predicting no change"}}, "warnings": "An alloy is one small ordered cell, the interfaces are undoped, and the atoms don't vibrate. Whether a layer could be grown, or would relax its strain, separate or take another structure, is untested. Each bulk layer keeps a centre of inversion, so a ferroelectric is calculated unpolarised. The superlattice's free planes can polarise. In five junctions with a titanate, barring their moves in the plane changed the r²SCAN line-up by up to 0.05 eV. Relaxed in the DFT code's r²SCAN, eleven alloys' lattice constants lay from 0.1% below to 0.8% above the interpolated ones, so an alloy's strains can be out by that much. Two B cations in equal amounts are in rock-salt order, whose gap may be far from a random alloy's. The layers share an AO plane at one interface and a BO₂ plane at the other, and the barriers are the mean of the two. Those planes leave no charge even where the cations' valences differ, so any electron gas is left out.", "definitions": "The barrier for electrons is the second layer's conduction edge less the first's, and that for holes is the first's valence edge less the second's. Of the four methods, the last is the result, and the only one that the check against measurements speaks of. The substrate only sets the lattice in the plane. Strain is positive under tension, against a lattice that in an alloy is interpolated linearly between calculated ones.", "barriers_from_the_first_layer_into_the_second_eV": {"r²SCAN": {"electrons": 1.018, "holes": 0.021}, "HSE06": {"electrons": 1.159, "holes": -0.122}, "dielectric-dependent hybrid": {"electrons": 1.087, "holes": -0.293}, "that hybrid with spin–orbit coupling": {"electrons": 0.969, "holes": -0.281}}, "calculated_alignment": "staggered (type II)", "layers": [{"material": "KNb₀.₂₅Sb₀.₇₅O₃", "is_an_ordered_model_of_an_alloy": true, "strains_along_the_cell_vectors_in_the_plane_percent": [-2.28, -2.28], "principal_strains_in_the_plane_percent": [-2.28, -2.28], "strain_along_the_growth_percent": 0.77, "mean_bonds_A": {"Nb–O": 1.966, "Sb–O": 1.96}, "mean_B_O_B_angles_degrees": {"in the plane": 179.1, "across the plane": 180.0}, "electronic_permittivity_r2scan": 4.17, "share_of_exact_exchange": 0.24, "orbitals_of_the_edges_r2scan": {"valence": {"O 2p": 0.999}, "conduction": {"O 2s": 0.196, "O 2p": 0.245, "Nb 5s": 0.023, "Nb 4d": 0.013, "Sb 5s": 0.505, "K 4s": 0.011}}, "gap_eV": {"r²SCAN": 2.16, "HSE06": 3.144, "dielectric-dependent hybrid": 3.791, "that hybrid with spin–orbit coupling": 3.793}, "structure_before_relaxing_A": {"symbols": ["O", "O", "O", "O", "O", "O", "O", "O", "O", "O", "O", "O", "Nb", "Sb", "Sb", "Sb", "K", "K", "K", "K"], "cell": [[5.49, 0.0, 0.0], [0.0, 5.49, 0.0], [0.0, 0.0, 8.05563]], "positions": [[1.23525, 1.50975, -0.201392], [3.98025, 1.23525, 0.201392], [1.50975, 4.25475, -0.201392], [4.25475, 3.98025, 0.201392], [0.274498, 0.0, 2.013908], [2.470502, 2.745, 2.013908], [1.23525, 1.50975, 4.229207], [3.98025, 1.23525, 3.826423], [1.50975, 4.25475, 4.229207], [4.25475, 3.98025, 3.826423], [-0.274498, 0.0, 6.041723], [3.019498, 2.745, 6.041723], [0.0, 0.0, 0.0], [2.745, 2.745, 0.0], [0.0, 0.0, 4.027815], [2.745, 2.745, 4.027815], [2.745, 0.0, 2.013908], [0.0, 2.745, 2.013908], [2.745, 0.0, 6.041723], [0.0, 2.745, 6.041723]]}, "structure_after_relaxing_A": {"symbols": ["O", "O", "O", "O", "O", "O", "O", "O", "O", "O", "O", "O", "Nb", "Sb", "Sb", "Sb", "K", "K", "K", "K"], "cell": [[5.49, 0.0, 0.0], [0.0, 5.49, 0.0], [-3.8e-05, 1.6e-05, 8.006212]], "positions": [[1.376571, 1.373341, 8.006167], [4.116671, 1.376605, 4.7e-05], [1.373291, 4.113411, 8.006165], [4.11339, 4.116675, 4.4e-05], [4e-05, 8e-06, 2.007735], [2.744895, 2.745001, 2.006385], [1.353073, 1.393699, 4.003167], [4.096292, 1.353103, 4.003054], [1.393669, 4.136913, 4.003157], [4.136888, 4.096317, 4.003045], [5.489921, 8e-06, 5.998476], [2.745067, 2.745015, 5.999827], [-0.0, -0.0, -0.0], [2.745, 2.745, -0.0], [-1.9e-05, 8e-06, 4.003106], [2.744981, 2.745008, 4.003106], [2.744977, 1e-05, 2.008406], [-4.7e-05, 2.745007, 2.008378], [2.744985, 6e-06, 5.997806], [8e-06, 2.745009, 5.997834]]}}, {"material": "NaTaO₃", "is_an_ordered_model_of_an_alloy": false, "strains_along_the_cell_vectors_in_the_plane_percent": [0.0, 0.0], "principal_strains_in_the_plane_percent": [0.0, 0.0], "strain_along_the_growth_percent": 0.16, "mean_bonds_A": {"Ta–O": 1.981}, "mean_B_O_B_angles_degrees": {"in the plane": 156.8, "across the plane": 158.1}, "electronic_permittivity_r2scan": 4.75, "share_of_exact_exchange": 0.211, "orbitals_of_the_edges_r2scan": {"valence": {"O 2p": 0.992, "Ta 5d": 0.005}, "conduction": {"O 2p": 0.016, "Ta 5d": 0.984}}, "gap_eV": {"r²SCAN": 3.199, "HSE06": 4.18, "dielectric-dependent hybrid": 4.585, "that hybrid with spin–orbit coupling": 4.481}, "structure_before_relaxing_A": {"symbols": ["O", "O", "O", "O", "O", "O", "O", "O", "O", "O", "O", "O", "Ta", "Ta", "Ta", "Ta", "Na", "Na", "Na", "Na"], "cell": [[5.49, 0.0, 0.0], [0.0, 5.49, 0.0], [0.0, 0.0, 7.765]], "positions": [[1.23525, 1.50975, -0.194101], [3.98025, 1.23525, 0.194101], [1.50975, 4.25475, -0.194101], [4.25475, 3.98025, 0.194101], [0.274534, 0.0, 1.94125], [2.470466, 2.745, 1.94125], [1.23525, 1.50975, 4.076601], [3.98025, 1.23525, 3.688399], [1.50975, 4.25475, 4.076601], [4.25475, 3.98025, 3.688399], [-0.274534, 0.0, 5.82375], [3.019534, 2.745, 5.82375], [0.0, 0.0, 0.0], [2.745, 2.745, 0.0], [0.0, 0.0, 3.8825], [2.745, 2.745, 3.8825], [2.745, 0.0, 1.94125], [0.0, 2.745, 1.94125], [2.745, 0.0, 5.82375], [0.0, 2.745, 5.82375]]}, "structure_after_relaxing_A": {"symbols": ["O", "O", "O", "O", "O", "O", "O", "O", "O", "O", "O", "O", "Ta", "Ta", "Ta", "Ta", "Na", "Na", "Na", "Na"], "cell": [[5.49, 0.0, 0.0], [0.0, 5.49, 0.0], [0.0, 0.0, 7.777062]], "positions": [[1.161782, 1.581372, 7.510823], [3.906782, 1.163628, 0.266239], [1.583218, 4.326372, 7.510823], [4.328218, 3.908628, 0.266239], [0.368506, 0.07381, 1.944266], [2.376494, 2.81881, 1.944266], [1.161782, 1.581372, 4.15477], [3.906782, 1.163628, 3.622292], [1.583218, 4.326372, 4.15477], [4.328218, 3.908628, 3.622292], [5.121494, -0.07381, 5.832797], [3.113506, 2.67119, 5.832797], [0.0, 0.0, 0.0], [2.745, 2.745, 0.0], [0.0, 0.0, 3.888531], [2.745, 2.745, 3.888531], [2.760424, -0.127919, 1.944266], [-0.015424, 2.617081, 1.944266], [2.729576, 0.127919, 5.832797], [0.015424, 2.872919, 5.832797]]}}], "superlattice": {"thicknesses_A": {"KNb₀.₂₅Sb₀.₇₅O₃": 22.0, "NaTaO₃": 25.3}, "atoms_held": [1, 3, 6, 8, 11, 14, 17, 20, 23, 26, 29, 31, 34, 36, 39, 42, 45, 48, 51, 53, 56, 59, 63, 66, 70, 73, 76, 79, 82, 85, 89, 92, 95, 98, 102, 105, 108, 111, 115, 118], "structure_before_relaxing_A": {"symbols": ["O", "O", "O", "O", "O", "O", "O", "O", "O", "O", "O", "O", "O", "O", "O", "O", "O", "O", "O", "O", "O", "O", "O", "O", "O", "O", "O", "O", "O", "O", "O", "O", "O", "Nb", "Nb", "Nb", "Sb", "Sb", "Sb", "Sb", "Sb", "Sb", "Sb", "Sb", "K", "K", "K", "K", "K", "K", "K", "K", "K", "K", "K", "O", "O", "O", "O", "O", "O", "O", "O", "O", "O", "O", "O", "O", "O", "O", "O", "O", "O", "O", "O", "O", "O", "O", "O", "O", "O", "O", "O", "O", "O", "O", "O", "O", "O", "O", "O", "O", "O", "O", "Ta", "Ta", "Ta", "Ta", "Ta", "Ta", "Ta", "Ta", "Ta", "Ta", "Ta", "Ta", "Ta", "Na", "Na", "Na", "Na", "Na", "Na", "Na", "Na", "Na", "Na", "Na", "Na", "Na"], "cell": [[5.49, 0.0, 0.0], [0.0, 5.49, 0.0], [-0.000104, 4.4e-05, 47.292534]], "positions": [[1.376505, 1.373369, 47.29249], [1.376571, 1.373341, 8.006167], [1.376533, 1.373357, 16.012379], [4.116633, 1.376621, 8.006259], [4.116595, 1.376637, 16.012471], [1.373225, 4.113439, 47.292488], [1.373291, 4.113411, 8.006165], [1.373253, 4.113427, 16.012377], [4.113352, 4.116691, 8.006256], [4.113314, 4.116707, 16.012468], [4e-05, 8e-06, 2.007735], [2e-06, 2.4e-05, 10.013947], [-3.6e-05, 4e-05, 18.020159], [2.744895, 2.745001, 2.006385], [2.744857, 2.745017, 10.012597], [2.744819, 2.745033, 18.018809], [1.353073, 1.393699, 4.003167], [1.353035, 1.393715, 12.009379], [1.352997, 1.393731, 20.015591], [4.096292, 1.353103, 4.003054], [4.096254, 1.353119, 12.009266], [4.096216, 1.353135, 20.015478], [1.393669, 4.136913, 4.003157], [1.393631, 4.136929, 12.009369], [1.393593, 4.136945, 20.015581], [4.136888, 4.096317, 4.003045], [4.13685, 4.096333, 12.009257], [4.136812, 4.096349, 20.015469], [5.489921, 8e-06, 5.998476], [5.489883, 2.4e-05, 14.004688], [2.745067, 2.745015, 5.999827], [2.745029, 2.745031, 14.006039], [2.744991, 2.745047, 22.012251], [0.0, 0.0, 0.0], [5.489962, 1.6e-05, 8.006212], [5.489924, 3.2e-05, 16.012424], [2.744962, 2.745016, 8.006212], [2.744924, 2.745032, 16.012424], [5.489981, 8e-06, 4.003106], [5.489943, 2.4e-05, 12.009318], [5.489905, 4e-05, 20.01553], [2.744981, 2.745008, 4.003106], [2.744943, 2.745024, 12.009318], [2.744905, 2.74504, 20.01553], [2.744977, 1e-05, 2.008406], [2.744939, 2.6e-05, 10.014618], [2.744901, 4.2e-05, 18.02083], [5.489953, 2.745007, 2.008378], [5.489915, 2.745023, 10.01459], [5.489877, 2.745039, 18.020802], [2.744985, 6e-06, 5.997806], [2.744947, 2.2e-05, 14.004018], [8e-06, 2.745009, 5.997834], [-3e-05, 2.745025, 14.004046], [5.489932, 2.745041, 22.010258], [1.161678, 1.581416, 23.695109], [1.161678, 1.581416, 31.472171], [1.161678, 1.581416, 39.249233], [3.906678, 1.163672, 24.227587], [3.906678, 1.163672, 32.004649], [3.906678, 1.163672, 39.781711], [3.906782, 1.163628, 0.266239], [1.583113, 4.326416, 23.695109], [1.583113, 4.326416, 31.472171], [1.583113, 4.326416, 39.249233], [4.328114, 3.908672, 24.227587], [4.328114, 3.908672, 32.004649], [4.328114, 3.908672, 39.781711], [4.328218, 3.908628, 0.266239], [0.368402, 0.073854, 25.905614], [0.368402, 0.073854, 33.682676], [0.368402, 0.073854, 41.459738], [2.37639, 2.818854, 25.905614], [2.37639, 2.818854, 33.682676], [2.37639, 2.818854, 41.459738], [1.161678, 1.581416, 28.116118], [1.161678, 1.581416, 35.89318], [1.161678, 1.581416, 43.670242], [3.906678, 1.163672, 27.58364], [3.906678, 1.163672, 35.360702], [3.906678, 1.163672, 43.137764], [1.583113, 4.326416, 28.116118], [1.583113, 4.326416, 35.89318], [1.583113, 4.326416, 43.670242], [4.328114, 3.908672, 27.58364], [4.328114, 3.908672, 35.360702], [4.328114, 3.908672, 43.137764], [5.12139, 5.416234, 22.017083], [5.12139, 5.416234, 29.794145], [5.12139, 5.416234, 37.571207], [5.12139, 5.416234, 45.348269], [3.113402, 2.671234, 29.794145], [3.113402, 2.671234, 37.571207], [3.113401, 2.671234, 45.348269], [5.489896, 4.4e-05, 23.961348], [5.489896, 4.4e-05, 31.73841], [5.489896, 4.4e-05, 39.515472], [2.744896, 2.745044, 23.961348], [2.744896, 2.745044, 31.73841], [2.744896, 2.745044, 39.515472], [2.745, 2.745, -0.0], [5.489896, 4.4e-05, 27.849879], [5.489896, 4.4e-05, 35.626941], [5.489896, 4.4e-05, 43.404003], [2.744896, 2.745044, 27.849879], [2.744896, 2.745044, 35.626941], [2.744896, 2.745044, 43.404003], [2.760319, 5.362125, 25.905614], [2.760319, 5.362125, 33.682676], [2.760319, 5.362125, 41.459738], [5.474472, 2.617125, 25.905614], [5.474472, 2.617125, 33.682676], [5.474472, 2.617125, 41.459738], [2.729472, 0.127963, 22.017083], [2.729472, 0.127963, 29.794145], [2.729472, 0.127963, 37.571207], [2.729472, 0.127963, 45.348269], [0.01532, 2.872963, 29.794145], [0.01532, 2.872963, 37.571207], [0.01532, 2.872963, 45.348269]]}, "structure_after_relaxing_A": {"symbols": ["O", "O", "O", "O", "O", "O", "O", "O", "O", "O", "O", "O", "O", "O", "O", "O", "O", "O", "O", "O", "O", "O", "O", "O", "O", "O", "O", "O", "O", "O", "O", "O", "O", "Nb", "Nb", "Nb", "Sb", "Sb", "Sb", "Sb", "Sb", "Sb", "Sb", "Sb", "K", "K", "K", "K", "K", "K", "K", "K", "K", "K", "K", "O", "O", "O", "O", "O", "O", "O", "O", "O", "O", "O", "O", "O", "O", "O", "O", "O", "O", "O", "O", "O", "O", "O", "O", "O", "O", "O", "O", "O", "O", "O", "O", "O", "O", "O", "O", "O", "O", "O", "Ta", "Ta", "Ta", "Ta", "Ta", "Ta", "Ta", "Ta", "Ta", "Ta", "Ta", "Ta", "Ta", "Na", "Na", "Na", "Na", "Na", "Na", "Na", "Na", "Na", "Na", "Na", "Na", "Na"], "cell": [[5.49, 0.0, 0.0], [0.0, 5.49, 0.0], [-0.000104, 4.4e-05, 47.292534]], "positions": [[1.215891, 1.527139, 47.152989], [1.376571, 1.373341, 8.006167], [1.382401, 1.365354, 15.998427], [4.116633, 1.376621, 8.006259], [4.121666, 1.384326, 16.023926], [1.552075, 4.281547, 47.1469], [1.373291, 4.113411, 8.006165], [1.361696, 4.104321, 15.988585], [4.113352, 4.116691, 8.006256], [4.102199, 4.125088, 16.01145], [0.060461, -0.006132, 2.023302], [2e-06, 2.4e-05, 10.013947], [0.036329, -0.014649, 18.011661], [2.686438, 2.744518, 2.016373], [2.744857, 2.745017, 10.012597], [2.696038, 2.770196, 18.009625], [1.423213, 1.317328, 4.03969], [1.353035, 1.393715, 12.009379], [1.224163, 1.529686, 20.02533], [4.16302, 1.412866, 3.990054], [4.096254, 1.353119, 12.009266], [3.946965, 1.211575, 19.963681], [1.324534, 4.060506, 4.042333], [1.393631, 4.136929, 12.009369], [1.557937, 4.310415, 20.159297], [4.070612, 4.155924, 3.990955], [4.13685, 4.096333, 12.009257], [4.272343, 3.969928, 19.951786], [5.478738, -0.003257, 6.005524], [5.489883, 2.4e-05, 14.004688], [2.759842, 2.741034, 6.007071], [2.745029, 2.745031, 14.006039], [2.846809, 2.673126, 21.978509], [-0.030633, 0.018275, 0.00573], [5.489962, 1.6e-05, 8.006212], [5.492417, -0.003013, 16.006321], [2.744962, 2.745016, 8.006212], [2.741424, 2.74536, 16.004849], [5.493707, -0.007509, 4.011873], [5.489943, 2.4e-05, 12.009318], [5.4842, 0.009244, 20.007616], [2.742014, 2.738132, 4.016124], [2.744943, 2.745024, 12.009318], [2.750814, 2.752482, 20.00209], [2.741251, -0.013773, 2.038234], [2.744939, 2.6e-05, 10.014618], [2.740476, -0.003284, 17.996812], [5.49077, 2.72743, 2.03973], [5.489915, 2.745023, 10.01459], [5.480212, 2.733411, 17.981403], [2.746449, -0.0053, 6.006392], [2.744947, 2.2e-05, 14.004018], [0.000137, 2.739895, 6.006724], [-3e-05, 2.745025, 14.004046], [5.505754, 2.786337, 21.977335], [1.187135, 1.595226, 23.926332], [1.161678, 1.581416, 31.472171], [1.160585, 1.582518, 39.248652], [3.945497, 1.203315, 24.137112], [3.906678, 1.163672, 32.004649], [3.900066, 1.15671, 39.775109], [3.946281, 1.188481, 0.086926], [1.635022, 4.380959, 23.754782], [1.583113, 4.326416, 31.472171], [1.585019, 4.32742, 39.247562], [4.340933, 3.935279, 24.142383], [4.328114, 3.908672, 32.004649], [4.335895, 3.901655, 39.774305], [4.312158, 3.923627, 0.079895], [0.305928, 0.001938, 25.912864], [0.368402, 0.073854, 33.682676], [0.354886, 0.07941, 41.451128], [2.469797, 2.872708, 25.91073], [2.37639, 2.818854, 33.682676], [2.392171, 2.827342, 41.452411], [1.163611, 1.583168, 28.072258], [1.161678, 1.581416, 35.89318], [1.123173, 1.633234, 43.618989], [3.891988, 1.13747, 27.592205], [3.906678, 1.163672, 35.360702], [3.893221, 1.165353, 43.169895], [1.600715, 4.331296, 28.124383], [1.583113, 4.326416, 35.89318], [1.621125, 4.37736, 43.621931], [4.372342, 3.869114, 27.650112], [4.328114, 3.908672, 35.360702], [4.341537, 3.910363, 43.173631], [5.329976, 5.527674, 21.980497], [5.127104, 5.430905, 29.800155], [5.12139, 5.416234, 37.571207], [5.233017, 5.447302, 45.345396], [3.10849, 2.652384, 29.800778], [3.113402, 2.671234, 37.571207], [3.002709, 2.692271, 45.349087], [5.524055, -0.003094, 23.963751], [5.489896, 4.4e-05, 31.73841], [5.488747, 0.001109, 39.508484], [2.745682, 2.752998, 23.962499], [2.744896, 2.745044, 31.73841], [2.747792, 2.746165, 39.509962], [2.750206, 2.768919, 0.008406], [5.4732, 0.021459, 27.857322], [5.489896, 4.4e-05, 35.626941], [5.504799, -0.011578, 43.391084], [2.755669, 2.779554, 27.860728], [2.744896, 2.745044, 35.626941], [2.72906, 2.733421, 43.394738], [2.737982, 5.414645, 25.866636], [2.760319, 5.362125, 33.682676], [2.760255, 5.359425, 41.464365], [5.504764, 2.662736, 25.904994], [5.474472, 2.617125, 33.682676], [5.475824, 2.61519, 41.464959], [2.782555, 0.065957, 21.94647], [2.726715, 0.148266, 29.796045], [2.729472, 0.127963, 37.571207], [2.755131, 0.089778, 45.372851], [0.019867, 2.87841, 29.78318], [0.01532, 2.872963, 37.571207], [-0.020975, 2.827026, 45.374314]]}}, "run_times": ["r²SCAN relaxation of a strained layer in the DFT code, 4 runs (20 atoms): 43 to 94 s each on 16 vCPUs (Intel Xeon).", "r²SCAN bands and permittivity of a strained layer in the DFT code, 2 runs (20 atoms): 55 to 135 s each on 16 vCPUs (AMD EPYC, Intel Xeon).", "r²SCAN, HSE06, dielectric-dependent hybrid and spin–orbit levels of a strained layer in the DFT code, 2 runs (20 atoms): 72 to 174 s each on 16 vCPUs (AMD EPYC).", "r²SCAN relaxation of the superlattice (120 atoms): 268 s on 16 vCPUs (AMD EPYC)."]}